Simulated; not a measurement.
{"formula": "SrAg4Sb2", "space_group": "R-3m", "property": "optical response and colour of a metal", "method": {"name": "r²SCAN", "program": "dft", "known_error": "In our tests on 21 metals, its reflectance near 633 nm missed the measured one by 4 percentage points in the median, but by 19 to 28 in copper, TiN and AuAl₂, and in an earlier test by 38 in VN."}, "notes": ["The spectrum is that of independent particles, without local fields or spin–orbit coupling. The free electrons' damping isn't calculated, but taken as 0.1 eV. The transitions between bands are smeared by 0.1 eV, and their lifetimes, which would smooth peaks and dips, are left out.", "A reflectance is a flat surface's at normal incidence, and the colour is that of its mirror reflection in daylight. They and ε are means over polarisations. The film is free-standing and has that mean ε, and the sunlight is AM1.5G. The sphere is far smaller than the wavelength, and a value for a range is a mean over photon energy. The dip is the lowest clear local minimum from 390 to 750 nm, and its place is only rough.", "r²SCAN puts the filled d bands of Ag too high, so any transitions from them begin too low, in a true metal by some tenths of an eV.", "The lowest plasmon is taken as the first energy at which ε₁ rises through zero with an ε₂ under 2, or under 5 if that zero is sharp. The strongest peak of energy loss can lie far higher. Over 8 eV ε₁ often grazes zero, so the plasmon can be many eV wide, and another zero could have counted. Its energy hasn't been tested against measurement."], "values": {"unscreened_plasma_energy_of_free_electrons_eV": 2.22, "least_unscreened_plasma_energy_over_polarisations_eV": 2.07, "polarisation_of_plasmon_and_onset": "none, as they are those of the mean ε", "lowest_plasmon_eV": 11.39, "interband_onset_eV": null, "reflectance_percent": {"450 nm": 48, "550 nm": 50, "633 nm": 51, "650 nm": 51}, "permittivity_at_633_nm": {"ε1": 14, "ε2": 23}, "dip_in_reflectance": {"wavelength_nm": 400, "reflectance_percent": 43}, "interband_ε2": {"0.5 eV": 8.5, "0.75 eV": 2.5, "1 eV": 1.6, "1.25 eV": 4.7, "1.5 eV": 9.2, "2 eV": 23, "3 eV": 13, "5 eV": 6.3}, "colour_CIELAB": {"L*": 76, "a*": 0, "b*": 3, "C*": 3}, "sunlight_absorbed_by_an_opaque_piece_percent": 56, "daylight_through_a_10_nm_film_percent": 21, "width_of_hyperbolic_range_eV": 0.0, "absorption_of_a_small_sphere_in_water_um2_per_um3": {"400 to 700 nm": 12, "700 to 1350 nm": 1.6}, "mean_interband_ε2_from_800_to_2500_nm": 4.4}, "structure": {"cell": {"a": 4.747, "c": 25.348}, "sites": [["Sr", "3a", 0, 0, 0], ["Ag", "6c", 0, 0, 0.143], ["Ag", "6c", 0, 0, 0.436], ["Sb", "6c", 0, 0, 0.2548]], "relaxed_in": "r²SCAN", "starting_structure": "a measured one from the Crystallography Open Database"}, "ground_state": {"method": "r²SCAN", "program": "dft", "energy_above_hull_meV_per_atom": 14, "magnetic_order": "none"}, "notes_on_the_results": {"notes": ["The free electrons' plasma energy is 2.22 eV (2.3 across c and 2.1 along c). The mean ε₁ first rises through zero at 0.61 eV, but with an ε₂ of 7.2 that is too damped to count as a plasmon. The lowest zero that is sharp, or has little loss, is the plasmon at 11.39 eV.", "Up to 8 eV, the mean ε₂ of the transitions between bands has a local peak of 23 at 2.0 eV. It is already over 1 at 0.3 eV, the lowest energy that is looked at, so no onset is given. A clear window, in which it stays under 1 just above the plasmon, is looked for only where the plasmon lies under 5 eV.", "At 633 nm, depending on the polarisation, it reflects 52% across c and 49% along c, a contrast of 4 points by the unrounded values.", "Between 0.5 and 5 eV, a small sphere of it in water absorbs with its most prominent peak at 0.63 eV, where its cross-section for each volume is 6.5 μm² per μm³ and ε is −0.39 + 7.3i for the polarisation that absorbs most. By 5 eV that cross-section has risen further, to 84. The sphere's plasmon needs ε₁ near −3.5 and a small ε₂.", "From 2.74 eV to 2.93 eV, ε₁ is negative for one polarisation and positive for another, and that is the widest of several such stretches. But to count as hyperbolic it has to be larger in size than ε₂ in both, and no such range is 0.05 eV wide. Within that stretch it comes nearest at 2.84 eV, where ε is −0.63 + 16i across c and 5.0 + 11i along c."]}, "run_times": {"this_property": ["r²SCAN single point with independent-particle optics (7 atoms, 400 k-points, 52 empty bands): 6.8 min on 4 vCPUs (AMD EPYC)."]}}